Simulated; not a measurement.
{"formula": "Mg3ZnSe4", "space_group": "P-43m", "property": "point defect", "of": {"defect": "N on Se's site"}, "method": {"name": "r²SCAN+rVV10 supercell at one k-point, searched from several starting structures in PBEsol, corrected for its size, and set against HSE06's band edges", "program": "VASP 6.6.1, with our DFT code for the band edges and the permittivity, and pydefect 0.10.1 for the correction", "known_error": "Twenty-four acceptors' levels were 0.26 eV from measured ones on average, and mostly too deep; formation energies were 0.5 eV off for Schottky and Frenkel pairs, nearly all in halides, and a like calculation of neutral oxygen vacancies was 0.8 eV off."}, "notes": ["Charges from +3 to −1 were calculated, in a supercell of 48 atoms whose images lie 10.1 Å apart. There, at one mean-value k-point, away from Γ, VASP relaxed 18 defect structures with PBEsol, and then, with r²SCAN+rVV10, the best at each charge that the defect held. A relaxation stops, often at its first step in the second functional, once it is predicted to gain under 4 meV more in the first or 8 meV in the second, and that gain is counted. One that runs out of steps may have up to 50 meV left. The size correction (after Kumagai and Oba) uses a static permittivity of 7.3.", "Only the nearest neighbours are listed, so longer bonds may be left out.", "The remaining notes are on the crystal's structure and ground state.", "The gap in r²SCAN+rVV10 is typically 20 to 30% too narrow, by our tests."], "caution": "Some of these results are doubtful; see the notes after them.", "values": {"stable_charges": null, "transition_levels": null, "formation_energy_with_fermi_level_at_valence_band_top_eV": null, "formation_energy_with_fermi_level_in_mid_gap_eV": null}, "structure": {"cell": {"a": 5.857}, "sites": [["Mg", "3c", 0, 0.5, 0.5], ["Zn", "1a", 0, 0, 0], ["Se", "4e", 0.2434, 0.2434, 0.2434]], "relaxed_in": "r²SCAN+rVV10", "starting_structure": "a calculated one from the Alexandria database"}, "ground_state": {"method": "r²SCAN+rVV10", "program": "our DFT code", "energy_above_hull_meV_per_atom": 31, "magnetic_order": "none"}, "notes_on_the_results": {"notes": ["The band edges are HSE06's, by our DFT code, 3.2 eV apart. Aligned by the mean electrostatic potential, HSE06's valence-band top lies 0.34 eV below r²SCAN+rVV10's, and its conduction-band bottom 0.13 eV above r²SCAN+rVV10's, whose gap is 2.78 eV with the supercell's settings. Unless it is said below, a deep level stays put while those edges move, so its depth changes by that edge's shift.", "The defect's levels aren't settled, since at a charge of +3 the whole cell rearranged. Started from the same rearrangement, the perfect supercell gains nothing that matters in PBEsol, so the rearrangement is the defect's own, and reaches too far for this cell.", "The study goes on without counting those runs of the defect, so none of the numbers below is settled. That leaves no calculated state at a charge of +3, though one there may be stable. It may lie far lower, so any formation energy below may be far too high, and any charge beyond those that were calculated is a guess. As the Fermi level rises through the gap, the defect's charge goes from 0 to −1. (0/−1) lies 0.78 eV above the valence-band top and 2.47 eV below the conduction-band bottom: its hole traps itself on a single N (one with 3 Mg and 1 Zn neighbours). That comes from the closed shell's own orbital, counted from the band edge, which avoids the self-interaction that spreads such a carrier. This level moves with that edge, so HSE06's shift is no part of its depth.", "At a charge of −1, it has 1 Zn at 1.95 Å and 3 Mg at 2.03 Å, where Se had 1 Zn at 2.47 Å and 3 Mg at 2.56 Å. At a charge of 0 the defect has the trapped hole. 63% of its orbital is on one N. The N's bond to Zn, of 1.95 Å, lengthens by 0.05 Å, and its 3 bonds to Mg, of 2.03 Å, lengthen by between 0.09 and 0.14 Å.", "Formation energy, not settled: 1.78 eV with the Fermi level in mid-gap (2.62 eV at the valence-band top and 0.15 eV at the conduction-band bottom), under the conditions of growth that favour the defect most, with chemical potentials, counted from the elements at 0 K, of −1.03 eV for N and −1.66 eV for Se, in equilibrium with N₂ gas at 1000 K and 1 bar, elemental Zn and solid ZnSe from the Materials Project. These energies put the crystal 31 meV per atom above its competing phases of other formulas, so it is taken as level with them, which narrows the chemical potentials' range or fixes them.", "At a charge of 0 the defect can capture an electron from the conduction-band bottom, which frees 2.47 eV. Its luminescence isn't settled, since its levels aren't, so these numbers are only for information. The atoms then move, by 2.5 amu^½ Å in mass-weighted distance, and give 0.51 eV to phonons, so the emission peaks at 1.96 eV. Of that relaxation, 0.14 eV is the correction for the cell's size, mostly for the ions' polarisation beyond it. The motion and its forces are only those within the cell. By the forces that set off that motion, the phonons' mean energy is 38 meV, and so the Huang–Rhys factor is 13. That makes the band 0.33 eV wide at half its height in the cold, and 0.41 eV at 300 K. The two states' parabolas cross 1.9 eV up, which is the classical barrier to capture without light. Any error in HSE06's gap passes into these energies.", "At a charge of +3 at least one starting structure didn't settle, or rearranged the whole cell, and is left out.", "These further numbers aren't settled. A state at a charge of +3 isn't counted, since the whole cell rearranged. If it is counted, then by r²SCAN+rVV10's own states, at +3, +2, +1, 0 and −1, without the trapped one, (+3/+1) lies 0.04 eV above the valence-band top."]}, "run_times": {"this_property": ["Our DFT code, r²SCAN single point, 2 runs (8 atoms): 7 s (54 k-points) and 27 s (256 k-points) on 4 vCPUs.", "Our DFT code, r²SCAN single point with band energies, 3 runs (8 atoms): from 4 s (54 k-points, bands at 2 k-points) to 9 s (54 k-points, bands at 19 k-points) on 4 vCPUs, summing to 21 s.", "Our DFT code, HSE06 single point (8 atoms, 54 k-points): 9 s on 16 vCPUs (AMD EPYC).", "Our DFT code, r²SCAN DFPT Γ-point phonons, permittivity and Born charges with their ground state (8 atoms, 5×5×5 k-mesh, further k-points of its own for the field's response): 71 s on 4 vCPUs (Intel Xeon 6975P-C).", "pydefect, finite-size charge corrections, 29 runs: 2 to 4 s each on 4 vCPUs (AMD EPYC), summing to 76 s.", "Its runs, timed or not, include those on the perfect crystal, and any on an element, but not those behind its hull of competing phases."]}}